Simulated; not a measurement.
{"formula": "Cu2CdGeS4", "space_group": "Pmn2_1", "property": "self-trapping of a carrier as a small polaron", "of": {"carrier": "electron"}, "method": {"name": "r²SCAN supercell at one k-point, searched from several distortions in PBEsol, with the carrier's self-interaction avoided by taking its energy from an orbital of the distorted, neutral cell and its forces from a run with a twentieth of it, and corrected for the cell's size", "program": "VASP 6.6.1, with our DFT code for the permittivities, and pydefect 0.10.1 for the correction", "known_error": "In 34 cases in oxides and halides, of which only three were free holes, it agreed with measurement on whether a carrier traps itself."}, "notes": ["A starting distortion around a single atom was calculated for Ge and Cu, and for no other element.", "Only a few of the crystal's bonds and sites were distorted, so a trap elsewhere isn't ruled out.", "The remaining notes are on the crystal's structure and ground state.", "r²SCAN puts Cu's and Ag's filled d levels too high, so such a compound's gap is typically 0.6 to 1.1 eV too narrow, and can close."], "structure": {"cell": {"a": 7.698, "b": 6.536, "c": 6.293}, "sites": [["Cu", "4b", 0.2494, 0.172, 0], ["Cd", "2a", 0, 0.3423, 0.498], ["Ge", "2a", 0, 0.6776, 0.9958], ["S", "2a", 0, 0.3451, 0.9027], ["S", "2a", 0, 0.7047, 0.3523], ["S", "4b", 0.2304, 0.8449, 0.863]], "relaxed_in": "r²SCAN", "starting_structure": "a measured one from the Crystallography Open Database"}, "values": {"trapping_energy_eV": 0.0}, "ground_state": {"method": "r²SCAN", "program": "our DFT code", "energy_above_hull_meV_per_atom": 0, "magnetic_order": "none"}, "notes_on_the_results": {"notes": ["The supercell has 64 atoms, and its images lie 11.9 Å apart. In that cell, at one mean-value k-point, away from Γ, VASP relaxed two starting distortions with PBEsol, in which none bound the electron, and then the likeliest that hadn't stayed localised with r²SCAN. In r²SCAN, at that k-point, the undistorted cell's lowest empty orbital is 43% on S, 29% on Ge, 16% on Cu and 11% on Cd, counting only what lies within spheres about the atoms, which would miss much of it if it is s-like.", "No self-trapped electron was found. Held on and around one Ge (one with 4 S neighbours), it costs 0.5 eV more than a free one in PBEsol. From the likeliest other starting structure it spread too far to count as localised in both functionals, even when the forces that it exerts on the atoms were artificially increased. So the trapping energy is given as 0. A large polaron, wider than the cell, isn't ruled out."]}, "run_times": {"this_property": ["Our DFT code, r²SCAN single point (16 atoms, 36 k-points): 9 s on 4 vCPUs (AMD EPYC).", "Our DFT code, r²SCAN DFPT Γ-point phonons, permittivity and Born charges with their ground state (16 atoms, 72 k-points, 504-point k-mesh for the density and further k-points of its own for the field's response): 3.0 min on 16 vCPUs (AMD EPYC).", "pydefect, finite-size charge corrections: 3 s on 4 vCPUs (Intel Xeon)."]}}